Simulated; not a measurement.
{"formula": "MgRh4Sn6", "space_group": "I-42m", "property": "orbital make-up of the electronic states", "method": {"name": "r²SCAN, with Löwdin's projections of the states", "program": "our DFT code", "known_error": "In our tests on 61 crystals, our DFT code and VASP agreed within 0.05 eV on a centre and 1 point on a share nine times in ten, but another choice of orbitals often changes a share by 10 to 60% of itself, and typically moves a centre by 0.1 eV, or by 0.3 for an early metal's d and 0.7 for a metal's p."}, "notes": ["Our DFT code projects the states on free atoms' orbitals, made orthogonal by Löwdin's method, and our own script averages over energy, so counts and shares are approximate.", "A shell's centre is the mean energy of the middle 80% of its filled states, over all its element's atoms, and its marks are the means around their 10% and 90% points. Its count includes its share of the bonds, so a formally empty shell has one too.", "Energies are from the Fermi level, and states are counted down to −12 eV, or −17 for Sn 5s and Sn 5p. A shell may have gaps between its marks, so its centre is a mean and needn't be a level. Weight in a distant band can pull a mark far out, and the centre too.", "Densities of states are of both spins, and are converged to about 5%, except beside narrow peaks and in dips. Those at the Fermi level are averaged over about 0.1 eV, so beside a steep edge they take in its tail.", "The rest of the states lies in shells that aren't named, such as most elements' outer s, or in no orbital, as between the atoms. Most metals' empty p shells aren't projected on, so their neighbours' counts and shares take in part of that weight.", "These states are calculated without spin–orbit coupling, which would split Sn 5p."], "values": {"filled_shells": {"Rh 4d": {"electrons_per_atom": 8.5, "centre_eV": -3.03, "lower_mark_eV": -5.1, "upper_mark_eV": -1.6}, "Sn 5s": {"electrons_per_atom": 1.4, "centre_eV": -7.9, "lower_mark_eV": -10.0, "upper_mark_eV": -3.3}, "Sn 5p": {"electrons_per_atom": 2.6, "centre_eV": -3.59, "lower_mark_eV": -7.3, "upper_mark_eV": -1.1}}, "states_at_the_fermi_level_per_eV_per_atom": 0.24, "mean_states_per_eV_per_atom_in_ranges_from_the_fermi_level": {"−1.5 to 0 eV": 0.35, "−0.3 to 0 eV": 0.19, "0 to 0.3 eV": 0.31, "0 to 1.5 eV": 0.43}, "shares_at_the_fermi_level_percent": {"Rh 4d": 44, "Sn 5p": 42, "Sn 5s": 6, "the rest": 8}, "states_at_the_fermi_level_per_eV_per_atom_of_its_element": {"Rh 4d": 0.29, "Sn 5s": 0.028, "Sn 5p": 0.18}}, "structure": {"cell": {"a": 6.861, "c": 9.717}, "sites": [["Mg", "2a", 0, 0, 0], ["Rh", "8i", 0.1866, 0.1866, 0.4238], ["Sn", "4c", 0, 0.5, 0], ["Sn", "8i", 0.1613, 0.1613, 0.7065]], "relaxed_in": "r²SCAN", "starting_structure": "a calculated one from the Alexandria database"}, "ground_state": {"method": "r²SCAN", "program": "our DFT code", "energy_above_hull_meV_per_atom": 9, "magnetic_order": "none"}, "notes_on_the_results": {"notes": ["Within 1.5 eV of the Fermi level the density of states, per eV and atom and averaged over about 0.1 eV, is highest (0.66) at the lower end of that range. Within 1.5 eV of the Fermi level it is lowest (0.18) at −0.20 eV."]}, "run_times": {"this_property": ["Our DFT code, r²SCAN single point with density of states (11 atoms, 7×7×7 k-mesh, 14×14×14 k-mesh for the density of states): 65 s on 16 vCPUs (AMD EPYC)."]}}